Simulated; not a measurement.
{"formula": "BaCaGa4O8", "space_group": "Imm2", "property": "band gap under pressure", "method": {"name": "r²SCAN, from cells of slightly less and more volume with the shape and atoms relaxed, at 0 K", "program": "dft", "known_error": "In our tests of r²SCAN on nine mostly stiff crystals without moments, the gap's dE/d ln V was on average 1.0 eV from the measured one and its dE/dP 7 meV per GPa, though a soft crystal's error per GPa can be many times that."}, "notes": ["The remaining notes are on the crystal's structure and ground state.", "The gap in r²SCAN is typically 20 to 30% too narrow, by our tests."], "structure": {"cell": {"a": 8.236, "b": 9.186, "c": 5.158}, "sites": [["Ba", "2a", 0, 0, 0], ["Ca", "2b", 0, 0.5, 0.4208], ["Ga", "8e", 0.2084, 0.3326, 0.9496], ["O", "4c", 0.1925, 0, 0.5633], ["O", "4d", 0, 0.3262, 0.0786], ["O", "8e", 0.2047, 0.3345, 0.5917]], "relaxed_in": "r²SCAN", "starting_structure": "a measured one from the Crystallography Open Database"}, "values": {"gap_slope_with_pressure_meV_per_GPa": 26.8, "gap_slope_with_log_volume_eV": -2.45, "least_direct_gap_slope_with_log_volume_eV": -2.43, "hydrostatic_bulk_modulus_GPa": 91.3}, "ground_state": {"method": "r²SCAN", "program": "dft", "energy_above_hull_meV_per_atom": 0, "band_gap_eV": 3.85, "magnetic_order": "none"}, "notes_on_the_results": {"notes": ["With 2% less and more volume (steps of 0.02 in ln V), and the shape and atoms relaxed, the pressure changes by +1.92 and −1.73 GPa, which is a bulk modulus of 91.3 GPa. Each 1% of volume changes a by 0.40%, b by 0.28% and c by 0.32%.", "The r²SCAN gap changes by +48 meV when squeezed and by −49 meV when stretched, so dE/d ln V is −2.45 eV and dE/dP is 26.8 meV per GPa.", "The gap stays direct, so the least direct gap has nearly the same slope."]}, "run_times": {"this_property": ["r²SCAN relaxation in a fixed cell, 6 runs (14 atoms, 256 k-points): from 20 s (1 step) to 60 s (6 steps) on 16 vCPUs, summing to 4.5 min.", "r²SCAN single point with band energies, 3 runs (14 atoms, 45 k-points, bands at 36 k-points): 18 to 20 s each on 4 vCPUs (AMD EPYC), summing to 57 s.", "Together these used 76 vCPU-minutes."]}}